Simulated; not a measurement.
{"formula": "CsCoC4O4", "space_group": "I-4", "property": "Bader charges", "method": {"name": "r²SCAN, with Bader's analysis of the density", "program": "our DFT code", "known_error": "In our tests on over 100 crystals, our DFT code's and VASP's mean charges of an element differed by 0.01 e in the median, and by about 0.3 e at most, in perchlorates, where our DFT code's match a calculation with all the electrons."}, "notes": ["A Bader charge is not an oxidation state: in a salt it's usually smaller, and in an alloy it also counts how the atoms share the space.", "Our own script averages the atoms' charges, and gives any maximum of the density on a bond between two like atoms of a non-metal or metalloid to those atoms.", "The remaining notes are on the crystal's structure and ground state.", "The gap in r²SCAN is typically 20 to 30% too narrow, by our tests."], "values": {"mean_charges_e": {"Cs": 0.93, "Co": 0.59, "C": 0.88, "O": -1.26}, "mean_basin_volumes_Å3": {"Cs": 39.5, "Co": 13.6, "C": 12.5, "O": 20.6}}, "structure": {"cell": {"a": 8.337, "c": 5.336}, "sites": [["Cs", "2a", 0, 0, 0], ["Co", "2c", 0, 0.5, 0.25], ["C", "8g", 0.0634, 0.3455, 0.445], ["O", "8g", 0.1054, 0.2431, 0.5771]], "relaxed_in": "r²SCAN", "starting_structure": "a calculated one from the Materials Project"}, "ground_state": {"method": "r²SCAN", "program": "our DFT code", "energy_above_hull_meV_per_atom": 239, "magnetic_order": "none"}, "run_times": {"this_property": ["Our DFT code, r²SCAN single point with Bader charges (10 atoms, 256 k-points): 15 s on 4 vCPUs (AMD EPYC)."]}}